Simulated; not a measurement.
{"formula": "Y4CTe", "space_group": "C2/c", "property": "electric field gradients and quadrupole couplings", "method": {"name": "r²SCAN", "program": "dft", "known_error": "In our tests on 74 crystals, none a known magnet or with a U, 83 quadrupole couplings lay typically 10% from the measured ones, but small ones can be far off, and in four salts with nearly degenerate d orbitals Fe's Mössbauer splittings were mostly 1.6 to 3 times too large."}, "notes": ["The gradients are for atoms at rest. Vzz is the tensor's principal value of largest size. A site's number counts its element's sites in the structure's order.", "Spin–orbit coupling is left out, which can move the gradients at and beside Te. In our tests it moved some heavy elements' by next to nothing, and Bi's in Bi₂Se₃ by over half.", "The gradients are those of the magnetic state, whose order, uneven filling of the orbitals or slight distortion can give a site a gradient or an asymmetry that the structure's symmetry forbids. Where it makes a site's atoms differ, the largest is given."], "caution": "Some of these results are doubtful; see the notes after them.", "structure": {"cell": {"a": 8.325, "b": 14.311, "c": 6.374, "beta": 122.69}, "sites": [["Y", "8f", 0.1466, 0.2005, 0.1667], ["Y", "8f", 0.2094, 0.0519, 0.6979], ["C", "4e", 0, 0.0643, 0.25], ["Te", "4e", 0, 0.603, 0.25]], "relaxed_in": "r²SCAN", "starting_structure": "a calculated one from the Alexandria database"}, "values": {"sites": {"Y1": {"Vzz_1e21_V_per_m2": -7.19, "asymmetry": 0.49}, "Y2": {"Vzz_1e21_V_per_m2": 8.23, "asymmetry": 0.7}, "C": {"Vzz_1e21_V_per_m2": -1.05, "asymmetry": 0.08, "Vzz_axis": "towards a neighbouring Y"}, "Te": {"Vzz_1e21_V_per_m2": -4.25, "asymmetry": 0.05}}}, "ground_state": {"method": "r²SCAN", "program": "dft", "energy_above_hull_meV_per_atom": 98, "magnetic_order": "ferromagnetic", "kind_of_order_is_decided_in_this_method": false}, "notes_on_the_results": {"notes": ["By Löwdin's projections, C's p orbital along the axis of Vzz holds 1.20 electrons, and the two across it 1.14 each on average. These counts move charge from anions to cations, so they compare only between sites with like neighbours, and to about 0.03 electron. In our tests an imbalance of under 0.2 electron followed the gradient poorly.", "At Y1, Y2 and Te, a coarser mesh of k-points may change the gradient by up to a quarter, or by 0.04 × 10²¹ V/m² where it is small.", "The remaining notes are on the crystal's structure and ground state.", "The magnetic order is undecided, since the lowest states are too close to rank with confidence. DFT often gives a metal weak moments that the real one lacks, so this one's may not be real."]}, "run_times": {"this_property": ["r²SCAN single point with electric field gradients, 2 runs (12 atoms, spin-polarised): 45 s (288 k-points) and 87 s (640 k-points) on 16 vCPUs (AMD EPYC).", "r²SCAN single point (12 atoms, 288 k-points, spin-polarised): 66 s on 16 vCPUs (AMD EPYC).", "Together these used 53 vCPU-minutes."]}}